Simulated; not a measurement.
{"formula": "Na2CdPtO4", "space_group": "P2/m", "property": "effective masses", "method": {"name": "r²SCAN without spin–orbit coupling or phonons, as the bare bands' conductivity masses, averaged over each edge's carriers at 300 K", "program": "The DFT code and BoltzTraP2 26.3.1"}, "notes": ["A carrier's mass is the harmonic mean over directions.", "The distance to the next band is the least at one k-point, among the states within 0.1 eV of the edge.", "Spin–orbit coupling on its heavy atoms can change the masses markedly.", "Values are capped at 50 mₑ. A heavier mass is only rough, and the interpolation's noise can make it far too light.", "Coordinates of k are in the reciprocal axes of the conventional cell.", "The remaining notes are on the crystal's structure and ground state.", "The gap of an oxide of Zn, Cd, In or tetravalent Sn in r²SCAN is often half the real one."], "caution": "Some of these results are doubtful; see the notes after them.", "values": {"electron_mass_mₑ": 0.88, "electron_masses_by_direction_mₑ": {"along b": 0.82, "at 2° from the normal to the ab plane": 0.83, "at 2° from a": 1.0}, "electron_density_of_states_mass_mₑ": 1.1, "effective_density_of_conduction_states_at_300_K_per_cm3": 2.8e+19, "conduction_bottom_at": "zone-boundary point k = (0.5, 0, −0.5)", "distance_to_the_next_conduction_band_eV": 1.3, "hole_mass_mₑ": 1.5, "hole_masses_by_direction_mₑ": {"along b": 0.81, "along c": 1.4, "normal to the bc plane": "over 50"}, "hole_density_of_states_mass_mₑ": 3.1, "effective_density_of_valence_states_at_300_K_per_cm3": 1.4e+20, "valence_top_at": "zone-boundary point k = (0.5, 0, 0)", "distance_to_the_next_valence_band_eV": 0.87}, "structure": {"cell": {"a": 5.622, "b": 3.185, "c": 5.725, "beta": 110.38}, "sites": [["Na", "1a", 0, 0, 0], ["Na", "1f", 0, 0.5, 0.5], ["Cd", "1e", 0.5, 0.5, 0], ["Pt", "1g", 0.5, 0, 0.5], ["O", "2m", 0.2862, 0, 0.728], ["O", "2n", 0.2948, 0.5, 0.2988]], "relaxed_in": "r²SCAN", "starting_structure": "a calculated one from the Alexandria database"}, "ground_state": {"method": "r²SCAN", "program": "dft", "energy_above_hull_meV_per_atom": 43, "magnetic_order": "none"}, "notes_on_the_results": {"notes": ["Holes, whose edge lies at the zone-boundary point k = (0.5, 0, 0): 0.81 mₑ along b, 1.35 along c and 87 normal to the bc plane, with a harmonic mean of 1.51. Their density-of-states mass, with all bands and valleys, is 3.09 mₑ. At the edge's own wavevector, the next band lies 1.12 eV lower. Among the states within 0.1 eV of the edge, that vertical distance falls to about 0.87 eV.", "The gap of these bands, 1.11 eV, is well under HSE06's with spin–orbit coupling, 2.32, so their edges may be other states than the real ones, or have other shapes."], "on_the_method": {"known_error": "These bands' gap is far from HSE06's, which our tests don't cover, and a light band's mass can then be off by a factor of two or more."}}, "run_times": {"this_property": ["r²SCAN single point with band energies, 2 runs (8 atoms, 96 k-points): 9 s (bands at 160 k-points) and 16 s (bands at 260 k-points) on 4 vCPUs.", "r²SCAN single point with band energies, 3 runs (8 atoms, 96 k-points): from 7 s (bands at 289 k-points) to 8 s (bands at 320 k-points) on 16 vCPUs (Intel Xeon), summing to 23 s.", "BoltzTraP2, band interpolation and Boltzmann transport (8 atoms, 2 bands, 669 irreducible k-points): 9 s on 4 vCPUs (Intel Xeon).", "Together these used 8.4 vCPU-minutes."]}}